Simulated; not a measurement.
{"property": "capture of carriers at a defect's level", "host": "wurtzite ZnO", "formula": "ZnO", "space_group": "P6_3mc", "defect": "P on a site of O", "symbol": "P_O", "level": "(+6/+5)", "method": "Every value is calculated by DFT, and not measured, in our plane-wave PAW DFT code. Each is under its method's name: the screened hybrid HSE06; DD-r²SCAN, which is r²SCAN with a share of 1/ε∞ = 0.229 of unscreened exact exchange; the middle-range hybrid HISS; or plain r²SCAN, whose gap is too narrow. The cell has 140 sites, on r²SCAN's lattice, with one mean-value k-point and smooth cutoffs centred on 510 eV (HSE06 and HISS) and 540 eV (DD-r²SCAN and r²SCAN). Each charge's start came from a search of many sites, shapes and spins in r²SCAN and HSE06. HSE06 relaxed those starts. To find two states that a downhill path joins, one charge's structure is then given the other charge and relaxed. Each method relaxed both states at those spins, and followed each along the line through the minima, with closed shells kept unpolarised. Lower electronic states were searched for at both minima's structures, and not at the other points. The points take a looser SCF tolerance than the default, which moved a test's energy by under 0.2 meV. Where the carrier leaves its orbital on the defect, the difference of the two curves is extended as a straight line. Levels have Kumagai and Oba's correction (Phys. Rev. B 89, 195205), and count from that method's own band edges. The ions beyond the cell are added, as a second vibration that a point charge displaces, to the relaxation energies, Huang–Rhys factors, light, barriers and cross-sections. Cross-sections follow Alkauskas, Yan and Van de Walle (Phys. Rev. B 90, 075202), on each method's anharmonic curves. All take HSE06's electron–phonon coupling with the bands within 26 meV of the edge, uncorrected for the cell's charge, and a point charge's Sommerfeld factor at HSE06's harmonic mean mass. That analysis is by our own code. There is no spin–orbit coupling, dispersion term, vibrational entropy or narrowing of the gap by vibrations.", "lab_check": {"result": "This kind missed most of the marks that were set before it was compared with measurements. Only its levels passed. The figures are HSE06's, mostly for Si, Ge and GaN, and no gate oxide or silicon nitride was checked.", "levels": "Passed in HSE06 and DD-r²SCAN, and missed in the other two. 55 of 57 were found, and missed by 0.13 eV on average (10% of the gap), and by up to 0.67. DD-r²SCAN's missed by 0.13, HISS's by 0.18 and r²SCAN's by 0.28. Differences within a host missed by 0.14 eV, which is 90% of their mean size, though those over 0.2 eV had the right sign in 93% of pairs. The only three in oxides (Ga₂O₃ and ZnO) were all about 0.4 eV too shallow (34 to 71% of their depth). HSE06's gaps of GaN and AlN are 8% too narrow, and the other hybrids' 5 to 16% too wide. Oxides' gaps may be further off.", "relaxation_energies": "Missed. 20 were too large by 0.17 eV on average (53% of the measured mean), as an offset and not a factor, and the other hybrids' were larger still. In GaN about 0.07 eV of that comes from how the measured ones are defined. Changes within a host were good to 28%, and those over 0.1 eV had the right sign in 96% of pairs. Ten phonon energies were 37% too low, largely as they leave out the ions beyond the cell.", "light": "Missed. All 16 energies were too low, by 0.45 eV on average (17%; DD-r²SCAN's missed by 12% and HISS's by 11%) and by up to 1.3 in ZnO, though changes over 0.2 eV within a host all had the right sign. Ten widths in GaN were within 11% on average, but their order was unreliable.", "cross_sections": "Missed badly. 30 of 44 got a value. The 16 that release under three times their relaxation energy were off by a median factor of 10, and by up to 10⁵. The other 14 were off by a median factor of about 6,000, and by up to 10¹⁰ or more, nearly all too low, as were all 7 at attractive centres.", "barriers": "Missed. The cross-sections' own had a value for only 11, which missed by 0.02 eV on average, or as much as their size. Of the 16 classical barriers on the curves, 8 were under 0.1 eV, and the rest were 0.12 to 2.3 eV. So a high barrier or a small cross-section here doesn't show that the real capture is slow."}, "known_error": "A random sample, of 69 levels of 25 defects, was repeated in HSE06 in a cell about twice as large, at one k-point. In gaps over 2 eV the levels moved by 0.3% of the gap on average, the relaxation energies by 1.5% of their mean and the barriers by 5% of theirs. In narrower gaps those were 1.3%, 7% and 27%, the last mostly in a few cases. Cross-sections typically moved under twofold, but at worst by over 10⁵ (in Ge). By the later, fuller set of those repeats, about one in nine distances between the minima, and one in seven Huang–Rhys factors, moved by 10% or more. Searching 26 crossings in all coordinates changed their barriers by about 20% of their mean, and lowered 5 by over 0.1 eV. In a small cell, VASP's HSE06 repeated 172 sums of the two relaxation energies to 0.3% of their mean in the wider gaps, and to 0.5% in the narrower. In one more it ended in another electronic state, and was 55% higher. A barrier that rests on an extended curve is rough. Searching 47 defects again, with three times the random moves, found a state that was over 0.1 eV lower at 5 of their 154 stable charges (3%), all in oxides.", "definitions": "Q is the mass-weighted distance along the straight line from the higher charge's minimum (x = 0) to the lower's (x = 1). A charge's relaxation energy is its energy at the other's structure above its own minimum. Its phonon energy is from the cell's curvature along Q about that minimum, and its Huang–Rhys factor counts the phonons in its relaxation. A barrier on the curves is the least classical energy at which the two states meet, with the carrier at its band's edge. Tunnelling or a crossing off the line can make a real activation energy far lower, and a repulsive centre's field adds to it. Marcus's is (released − λ)²/4λ, for the mean relaxation energy λ, where the two are within twofold. A capture is inverted if it releases more than the final charge's relaxation energy. Light's energies are vertical ones, between the level and that band's edge. They're given where they lie in the gap and both charges keep the carrier on the defect, and don't show that it glows. A width is at half height, for a Gaussian. It takes one vibration along the line for all those in the cell, and so is narrower than they would give wherever soft and stiff ones both take part. A cross-section is for direct capture by many phonons alone, into one final structure, and is the coefficient over √(3kT/m), with the density-of-states mass. It leaves out capture through excited or hydrogen-like states, other vibrations, Auger capture and light, so a real one can be far larger. The carrier is taken to be in its band, though many oxides trap holes by themselves. A host's atom between the sites, with an empty site beside it, has sometimes just swung aside by about 1 Å, with its bonds whole. A small v is a vacancy.", "notes_with_values_in_HSE06_unless_they_name_another_method": ["Some of these results are doubtful; see the notes after them."], "band_gap_eV": {"HSE06": 2.54, "DD-r²SCAN": 3.35, "HISS": 3.46, "r²SCAN": 1.26}, "level_above_valence_band_eV": {"HSE06": 0.06, "DD-r²SCAN": 0.64, "HISS": 0.66, "r²SCAN": -0.88}, "distance_between_the_minima_u½Å": {"HSE06": 8.73, "DD-r²SCAN": 8.51, "HISS": 7.76, "r²SCAN": 9.0}, "longest_move_of_an_atom_Å": {"HSE06": 0.64, "DD-r²SCAN": 0.6, "HISS": 0.57, "r²SCAN": 0.64}, "part_of_each_relaxation_energy_from_ions_beyond_the_cell_eV": 0.21, "states": [{"charge": 6, "net_spin_μB": 1, "structure_in_HSE06": "One P lies between the sites, with 4 O at 1.53 to 1.59 Å. One Zn lies between the sites, with 3 O at 1.93 to 2.17 Å and 5 Zn at 2.56 to 2.73 Å. A 4-fold site of O is empty, 4.41 Å from the P and 1.78 Å from the Zn. A 4-fold site of Zn is empty, 1.02 Å from the P and 2.20 Å from the Zn. The two empty sites are 3.79 Å apart. Those two atoms are 2.90 Å apart. Of the host's other atoms, these have drawn together: Zn–O from 3.23 to 2.14 Å and O–Zn from 3.23 to 2.15 Å. Of the host's other atoms, these have drawn apart: Zn–O from 1.98 to 2.75 Å, Zn–O from 1.98 to 2.93 Å and O–Zn from 1.98 to 3.20 Å.", "relaxation_is_a_rough_one_from_an_extended_curve_in": "r²SCAN", "relaxation_energy_eV": {"HSE06": 1.15, "DD-r²SCAN": 1.22, "HISS": 1.28, "r²SCAN": 0.86}, "phonon_energy_meV": {"HSE06": 12, "DD-r²SCAN": 13, "HISS": 14, "r²SCAN": 11}, "Huang_Rhys_factor": {"HSE06": 79.0, "DD-r²SCAN": 81.0, "HISS": 80.0, "r²SCAN": 63.0}}, {"charge": 5, "net_spin_μB": 0, "structure_in_HSE06": "One P lies 0.97 Å from a 4-fold site of Zn, with 4 O at 1.54 to 1.60 Å. One Zn lies between the sites, with 2 O at 1.98 to 2.19 Å and 3 Zn at 2.45 to 2.64 Å. A 4-fold site of O is empty, 4.37 Å from the P and 1.29 Å from the Zn. Those two atoms are 3.17 Å apart. Of the host's other atoms, these have drawn together: Zn–O from 3.23 to 2.18 Å and O–Zn from 3.23 to 2.20 Å. Of the host's other atoms, these have drawn apart: Zn–O from 1.98 to 2.91 Å and O–Zn from 1.98 to 3.17 Å.", "relaxation_energy_eV": {"HSE06": 0.98, "DD-r²SCAN": 1.01, "HISS": 1.1, "r²SCAN": 0.86}, "phonon_energy_meV": {"HSE06": 12, "DD-r²SCAN": 12, "HISS": 13, "r²SCAN": 11}, "Huang_Rhys_factor": {"HSE06": 69.0, "DD-r²SCAN": 71.0, "HISS": 72.0, "r²SCAN": 61.0}}], "electron_capture": {"reaction": "P_O(+6) + e⁻ → P_O(+5)", "centre": "attractive", "energy_released_eV": {"HSE06": 2.48, "DD-r²SCAN": 2.71, "HISS": 2.8, "r²SCAN": 2.14}, "barrier_rests_on_an_extended_curve_in": "HSE06, DD-r²SCAN and HISS", "Marcus's_barrier_eV": {"HSE06": 0.47, "DD-r²SCAN": 0.57, "HISS": 0.55, "r²SCAN": 0.47}, "emitted_light_eV": {"HSE06": 1.5, "DD-r²SCAN": 1.7, "HISS": 1.71}, "its_width_at_0_K_eV": {"HSE06": 0.32, "DD-r²SCAN": 0.33, "HISS": 0.34}, "doubts_on_the_cross_section": "An attractive centre often captures much faster through its hydrogen-like states.", "direct_multiphonon_cross_section_at_300_K_cm²": {"HSE06": 3.4e-22, "DD-r²SCAN": 2.2e-24, "HISS": 7.9e-24, "r²SCAN": 5.7e-20}, "its_range_among_the_hybrids_in_decades": 2.2, "in_HSE06": {"coupling_eV_per_u½Å": 0.059, "coupling_taken_at": "P_O(+5)", "Sommerfeld_factor_at_300_K": 53.0, "coefficient_at_300_K_cm³_per_s": 7.9e-15, "cross_section_cm²": {"150 K": 5.4e-23, "450 K": 3.1e-21}, "its_activation_energy_near_300_K_eV": 0.11}}, "hole_capture": {"reaction": "P_O(+5) + h⁺ → P_O(+6)", "centre": "repulsive", "energy_released_eV": {"HSE06": 0.06, "DD-r²SCAN": 0.64, "HISS": 0.66, "r²SCAN": -0.88}, "barrier_on_the_curves_eV": {"DD-r²SCAN": 0.08, "HISS": 0.08}, "Marcus's_barrier_eV": {"HSE06": 0.24, "DD-r²SCAN": 0.05, "HISS": 0.06, "r²SCAN": 0.88}, "absorbed_light_that_frees_the_carrier_eV": {"HSE06": 1.04, "DD-r²SCAN": 1.65, "HISS": 1.76}, "doubts_on_the_cross_section": "A point charge overstates the repulsion of so heavy or weakly screened a carrier.", "direct_multiphonon_cross_section_at_300_K_cm²": {"HSE06": "under 1e-24", "DD-r²SCAN": "under 1e-24", "HISS": "under 1e-24"}, "in_HSE06": {"coupling_eV_per_u½Å": 0.0021, "coupling_taken_at": "P_O(+6)", "Sommerfeld_factor_at_300_K": 1.6e-11}}, "agreement_between_methods": {"the_level_lies": {"in the gap's lower half": "HSE06, DD-r²SCAN and HISS", "outside the gap": "r²SCAN"}, "the_lower_barrier_on_the_curves_is": {"the hole's": "HSE06, DD-r²SCAN, HISS and r²SCAN"}, "the_electron's_capture_is": {"inverted": "HSE06, DD-r²SCAN, HISS and r²SCAN"}, "the_hole's_capture_is": {"not inverted": "HSE06, DD-r²SCAN, HISS and r²SCAN"}, "range_of_λ_among_the_hybrids_as_percent_of_its_mean": 11}, "atoms_in_HSE06": {"orbital_that_takes_the_carrier": "By Löwdin's projections at x = 0.5 and one k-point, which can make like atoms differ, it has 35% on Zn1 (mostly s), 9% on Zn3 (mostly s), 8% on Zn2 (mostly s), 7% on O6 (mostly p) and 6% on O5 (mostly p), and 6% on the half of the atoms that is furthest from the defect.", "bonds_and_near_distances_that_change_most_Å_from_+6_to_+5": ["O6–Zn1 2.120 → 2.723", "Zn8–O2 2.751 → 2.317", "Zn6–Zn1 2.730 → 3.157", "Zn5–Zn1 2.727 → 2.983", "Zn9–O6 2.181 → 2.023", "O3–Zn7 2.193 → 2.332"], "columns": "atom | place at x = 0, in Å from the defect's middle | move to x = 1, in Å | moments at x = 0 and 1, in μB | Bader charges likewise", "nearest_atoms": ["P1 | 1.25 0.10 -1.57 | -0.03 0.03 0.03 | 0.00 0.00 | 3.85 3.84", "Zn1 | -0.48 -0.42 0.70 | -0.35 0.50 0.19 | 0.30 0.00 | 0.86 0.51", "O1 | -0.05 0.79 -1.05 | -0.04 0.02 0.00 | 0.03 0.00 | -1.51 -1.52", "O2 | 1.26 -1.37 -1.12 | -0.01 -0.01 -0.08 | 0.00 0.00 | -1.53 -1.53", "O3 | 2.53 0.89 -1.24 | -0.02 0.01 0.06 | 0.00 0.00 | -1.52 -1.53", "O4 | 1.18 0.12 -3.15 | 0.00 0.05 0.02 | 0.00 0.00 | -1.50 -1.50", "O5 | 1.10 0.14 1.64 | -0.09 0.06 -0.05 | 0.06 0.00 | -1.27 -1.27", "O6 | -0.34 -2.46 1.28 | -0.05 -0.11 0.09 | 0.07 0.00 | -1.27 -1.29", "Zn2 | -3.81 1.25 2.12 | 0.40 -0.24 -0.16 | 0.06 0.00 | 1.25 1.13", "Zn3 | -2.03 -1.93 2.18 | -0.03 0.21 -0.09 | 0.11 0.00 | 1.18 1.10", "Zn4 | -0.11 1.42 2.44 | 0.19 0.14 0.17 | 0.07 0.00 | 1.20 1.22", "Zn5 | 1.35 -1.75 2.22 | -0.13 0.06 -0.09 | 0.00 0.00 | 1.32 1.32", "Zn6 | -0.43 -2.78 -0.68 | -0.06 0.06 0.14 | 0.00 0.00 | 1.32 1.32", "Zn7 | 3.06 1.24 -3.33 | -0.04 -0.02 -0.09 | 0.00 0.00 | 1.32 1.32", "Zn9 | -0.35 -4.51 2.02 | -0.03 0.03 0.01 | 0.01 0.00 | 1.32 1.32"]}, "curves_in_HSE06": {"columns": "x | Q in u½Å | the cell's energy in eV above its own minimum, of P_O(+6) | of P_O(+5). Brackets mark a point that the curve leaves out, as one charge's electrons are changing their state there or before it, and a dash one that wasn't obtained.", "points": ["-0.98 | -8.52 | 2.668 | (3.989)", "-0.78 | -6.84 | 1.463 | (2.771)", "-0.57 | -5.00 | 0.661 | (1.921)", "-0.34 | -3.00 | 0.200 | 1.334", "0.00 | 0.00 | 0.000 | 0.772", "0.17 | 1.46 | 0.034 | 0.565", "0.33 | 2.91 | 0.127 | 0.386", "0.50 | 4.36 | 0.267 | 0.233", "0.67 | 5.82 | 0.450 | 0.112", "0.83 | 7.27 | 0.675 | 0.031", "1.00 | 8.73 | 0.941 | 0.000", "1.36 | 11.90 | (1.684) | 0.209", "1.59 | 13.89 | (2.212) | 0.668", "1.80 | 15.68 | – | 1.478", "1.97 | 17.24 | – | 2.691"]}, "host_crystal": {"primitive_cell_Å": ["3.2354 0.0000 0.0000", "-1.6177 2.8020 0.0000", "0.0000 0.0000 5.2115"], "supercell_matrix": [[2, 4, -1], [1, -3, -1], [-4, -3, -1]], "nearest_image_Å": 12.4, "means_over_directions_in_r²SCAN": {"optical_permittivity": 4.36, "static_permittivity": 9.08, "mean_longitudinal_optical_phonon_meV": 70}, "masses_of_one_band_and_valley_in_HSE06": {"electron": {"density_of_states": 0.25, "harmonic_mean": 0.25}, "hole": {"density_of_states": 1.7, "harmonic_mean": 0.7}}}, "notes_on_the_results": {"notes_with_values_in_HSE06_unless_they_name_another_method": ["In P_O(+6), P has left its site.", "The search for starts, in HSE06 or r²SCAN, met a state well under its own lowest P_O(+6), at this charge or another, in which the host had rearranged further or another defect had formed. That state wasn't taken as a start.", "The search for starts, in HSE06 or r²SCAN, met a state well under its own lowest P_O(+5), at this charge or another, in which the host had rearranged further or another defect had formed. That state wasn't taken as a start.", "In P_O(+5) an atom has taken another's site.", "In HSE06, DD-r²SCAN, HISS and r²SCAN the charge correction of P_O(+6) is large or fits poorly, so the level is less sure.", "In HSE06, DD-r²SCAN, HISS and r²SCAN the charge correction of P_O(+5) is large or fits poorly, so the level is less sure.", "In HSE06 and r²SCAN an atom moves by over 0.6 Å, so one straight vibration describes the change only roughly.", "In r²SCAN the level lies outside the gap, so one of the two charges would give up its carrier to a band."]}, "run_times": ["HSE06 relaxation and search for lower electronic states in our DFT code, 3 runs (140 atoms): 20 to 21 s each on one H100.", "HSE06 in our DFT code: both charges' relaxations, the points of both curves, and the searches for lower electronic states (140 atoms): 156 s on one H100.", "HSE06 relaxation of the perfect supercell, and band edges in the primitive cell, in our DFT code (140 atoms): 13 s on one H200.", "HSE06 electron–phonon couplings with the band edges in our DFT code (140 atoms): 116 s on one H100.", "DD-r²SCAN in our DFT code: both charges' relaxations, the points of both curves, and the searches for lower electronic states (140 atoms): 202 s on one H100.", "DD-r²SCAN relaxation of the perfect supercell, and band edges in the primitive cell, in our DFT code (140 atoms): 17 s on one H200.", "HISS in our DFT code: both charges' relaxations, the points of both curves, and the searches for lower electronic states (140 atoms): 268 s on one H100.", "HISS relaxation of the perfect supercell, and band edges in the primitive cell, in our DFT code (140 atoms): 26 s on one H200.", "r²SCAN in our DFT code: both charges' relaxations, the points of both curves, and the searches for lower electronic states (140 atoms): 565 s on 32 vCPUs (Intel Xeon 6975P-C).", "r²SCAN relaxation of the perfect supercell, and band edges in the primitive cell, in our DFT code (140 atoms): 12 s on 32 vCPUs (AMD EPYC)."]}